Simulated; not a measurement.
{"formula": "Sr3Pd6Sb5", "space_group": "Pmmn", "property": "Bader charges", "method": {"name": "r²SCAN, with Bader's analysis of the density", "program": "our DFT code", "known_error": "In our tests on over 100 crystals, our DFT code's and VASP's mean charges of an element differed by 0.01 e in the median, and by about 0.3 e at most, in perchlorates, where our DFT code's match a calculation with all the electrons."}, "notes": ["Sites are numbered by element in the order of the structure's list, and are given only where an element's atoms differ by 0.05 e or more.", "A Bader charge is not an oxidation state: in a salt it's usually smaller, and in an alloy it also counts how the atoms share the space.", "Our own script averages the atoms' charges, and gives any maximum of the density on a bond between two like atoms of a non-metal or metalloid to those atoms.", "Electrons between the atoms, as in an electride, count as an atom's unless the density has a maximum there.", "The values leave out spin–orbit coupling."], "values": {"mean_charges_e": {"Sr": 1.41, "Pd": -0.56, "Sb": -0.18}, "charges_of_unlike_sites_e": {"Pd1": -0.55, "Pd2": -0.5, "Pd3": -0.55, "Pd4": -0.59, "Sb1": -0.27, "Sb2": -0.19, "Sb3": -0.12}, "mean_basin_volumes_Å3": {"Sr": 18.8, "Pd": 21.9, "Sb": 27.2}}, "structure": {"origin_choice": 2, "cell": {"a": 4.484, "b": 13.63, "c": 10.59}, "sites": [["Sr", "2a", 0.25, 0.25, 0.2472], ["Sr", "4e", 0.25, 0.5838, 0.252], ["Pd", "2b", 0.25, 0.75, -0.007], ["Pd", "2b", 0.25, 0.75, 0.4964], ["Pd", "4e", 0.25, 0.0843, 1.0016], ["Pd", "4e", 0.25, 0.5632, 0.6077], ["Sb", "2a", 0.25, 0.25, 0.8671], ["Sb", "4e", 0.25, 0.1251, 0.5169], ["Sb", "4e", 0.25, 0.5796, 0.8617]], "relaxed_in": "r²SCAN", "starting_structure": "a calculated one from the Alexandria database"}, "ground_state": {"method": "r²SCAN", "program": "our DFT code", "energy_above_hull_meV_per_atom": 10, "magnetic_order": "none"}, "run_times": {"this_property": ["Our DFT code, r²SCAN single point with Bader charges (28 atoms, 144 k-points): 84 s on 16 vCPUs (Intel Xeon)."]}}